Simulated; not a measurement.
{"formula": "HfZrIr2Sb2", "space_group": "Pm", "property": "electric field gradients and quadrupole couplings", "method": {"name": "r²SCAN", "program": "dft", "known_error": "These runs use's own PAW data, which differ from the ground state's."}, "notes": ["The gradients are for atoms at rest. Vzz is the tensor's principal value of largest size. A coupling is the size of eQVzz/h, for the isotope's tabulated quadrupole moment Q (Stone, IAEA, INDC(NDS)-0833, 2021). A site's number counts its element's sites in the structure's order.", "Spin–orbit coupling is left out, which can move the gradients at and beside Hf, Ir and Sb. In our tests it moved some heavy elements' by next to nothing, and Bi's in Bi₂Se₃ by over half.", "The remaining notes are on the crystal's structure and ground state.", "The gap in r²SCAN is typically 20 to 30% too narrow, by our tests.", "With spin–orbit coupling a gap in r²SCAN is usually too narrow, so it needn't be nearer the real one than the gap without."], "caution": "Some of these results are doubtful; see the notes after them.", "structure": {"cell": {"a": 8.931, "b": 4.465, "c": 13.396, "beta": 109.47}, "sites": [["Hf", "1a", 0, 0, 0], ["Hf", "1a", 0.2498, 0, 0.5004], ["Hf", "1a", 0.4998, 0, 0], ["Hf", "1b", 0.1252, 0.5, 0.7504], ["Zr", "1a", 0.7504, 0, 0.5006], ["Zr", "1b", 0.3748, 0.5, 0.2501], ["Zr", "1b", 0.6252, 0.5, 0.7506], ["Zr", "1b", 0.8751, 0.5, 0.2501], ["Ir", "1a", 0.1876, 0, 0.8752], ["Ir", "1a", 0.4365, 0, 0.3758], ["Ir", "1a", 0.688, 0, 0.8764], ["Ir", "1a", 0.939, 0, 0.3758], ["Ir", "1b", 0.062, 0.5, 0.1239], ["Ir", "1b", 0.3111, 0.5, 0.625], ["Ir", "1b", 0.5617, 0.5, 0.124], ["Ir", "1b", 0.8143, 0.5, 0.6262], ["Sb", "1a", 0.1249, 0, 0.2499], ["Sb", "1a", 0.3745, 0, 0.7503], ["Sb", "1a", 0.6247, 0, 0.2499], ["Sb", "1a", 0.876, 0, 0.7509], ["Sb", "1b", 0.0008, 0.5, 0.5006], ["Sb", "1b", 0.2498, 0.5, 0.9996], ["Sb", "1b", 0.4996, 0.5, 0.5007], ["Sb", "1b", 0.75, 0.5, 0.0002]], "relaxed_in": "r²SCAN", "starting_structure": "a calculated one from the Open Quantum Materials Database"}, "values": {"sites": {"Hf1": {"Vzz_1e21_V_per_m2": 0.43, "asymmetry": 0.45, "isotope": "177Hf", "quadrupole_coupling_size_MHz": 34.7, "highest_NQR_line_MHz": 7.27}, "Hf2": {"Vzz_1e21_V_per_m2": 0.43, "asymmetry": 0.24, "isotope": "177Hf", "quadrupole_coupling_size_MHz": 35.3, "highest_NQR_line_MHz": 7.52}, "Hf3": {"Vzz_1e21_V_per_m2": 0.48, "asymmetry": 0.47, "isotope": "177Hf", "quadrupole_coupling_size_MHz": 38.8, "highest_NQR_line_MHz": 8.13}, "Hf4": {"Vzz_1e21_V_per_m2": -0.25, "asymmetry": 0.02, "isotope": "177Hf", "quadrupole_coupling_size_MHz": 20.0, "highest_NQR_line_MHz": 4.29}, "Zr1": {"Vzz_1e21_V_per_m2": -0.22, "asymmetry": 0.32, "isotope": "91Zr", "quadrupole_coupling_size_MHz": 0.931, "highest_NQR_line_MHz": 0.274}, "Zr2": {"Vzz_1e21_V_per_m2": -0.198, "asymmetry": 0.72, "isotope": "91Zr", "quadrupole_coupling_size_MHz": 0.841, "highest_NQR_line_MHz": 0.233}, "Zr3": {"Vzz_1e21_V_per_m2": 0.199, "asymmetry": 0.55, "isotope": "91Zr", "quadrupole_coupling_size_MHz": 0.845, "highest_NQR_line_MHz": 0.241}, "Zr4": {"Vzz_1e21_V_per_m2": -0.22, "asymmetry": 0.51, "isotope": "91Zr", "quadrupole_coupling_size_MHz": 0.922, "highest_NQR_line_MHz": 0.264}, "Ir1": {"Vzz_1e21_V_per_m2": 0.199, "asymmetry": 0.31, "Vzz_axis": "towards a neighbouring Hf", "isotope": "191Ir", "quadrupole_coupling_size_MHz": 3.93, "highest_NQR_line_MHz": 2.0}, "Ir2": {"Vzz_1e21_V_per_m2": 0.28, "asymmetry": 0.72, "Vzz_axis": "at 88° to its shortest bond (to Hf)", "isotope": "191Ir", "quadrupole_coupling_size_MHz": 5.44, "highest_NQR_line_MHz": 2.95}, "Ir3": {"Vzz_1e21_V_per_m2": -0.27, "asymmetry": 0.79, "Vzz_axis": "at 23° to its shortest bond (to Hf)", "isotope": "191Ir", "quadrupole_coupling_size_MHz": 5.32, "highest_NQR_line_MHz": 2.93}, "Ir4": {"Vzz_1e21_V_per_m2": 0.35, "asymmetry": 0.2, "Vzz_axis": "at 87° to its shortest bond (to Hf)", "isotope": "191Ir", "quadrupole_coupling_size_MHz": 6.85, "highest_NQR_line_MHz": 3.45}, "Ir5": {"Vzz_1e21_V_per_m2": 0.29, "asymmetry": 0.93, "Vzz_axis": "along its bonds to Sb and Zr", "isotope": "191Ir", "quadrupole_coupling_size_MHz": 5.63, "highest_NQR_line_MHz": 3.2}, "Ir6": {"Vzz_1e21_V_per_m2": 0.33, "asymmetry": 0.92, "Vzz_axis": "at 14° to its shortest bond (to Sb)", "isotope": "191Ir", "quadrupole_coupling_size_MHz": 6.56, "highest_NQR_line_MHz": 3.71}, "Ir7": {"Vzz_1e21_V_per_m2": 0.27, "asymmetry": 0.23, "Vzz_axis": "at 18° to its shortest bond (to Sb)", "isotope": "191Ir", "quadrupole_coupling_size_MHz": 5.3, "highest_NQR_line_MHz": 2.67}, "Ir8": {"Vzz_1e21_V_per_m2": -0.37, "asymmetry": 0.43, "Vzz_axis": "along its bonds to Hf and Sb", "isotope": "191Ir", "quadrupole_coupling_size_MHz": 7.26, "highest_NQR_line_MHz": 3.74}, "Sb1": {"Vzz_1e21_V_per_m2": 2.67, "asymmetry": 0.04, "isotope": "121Sb", "quadrupole_coupling_size_MHz": 35.1, "highest_NQR_line_MHz": 10.5}, "Sb2": {"Vzz_1e21_V_per_m2": 1.63, "asymmetry": 0.2, "isotope": "121Sb", "quadrupole_coupling_size_MHz": 21.4, "highest_NQR_line_MHz": 6.38}, "Sb3": {"Vzz_1e21_V_per_m2": 1.39, "asymmetry": 0.92, "isotope": "121Sb", "quadrupole_coupling_size_MHz": 18.3, "highest_NQR_line_MHz": 4.9}, "Sb4": {"Vzz_1e21_V_per_m2": -1.2, "asymmetry": 0.09, "isotope": "121Sb", "quadrupole_coupling_size_MHz": 15.8, "highest_NQR_line_MHz": 4.72}, "Sb5": {"Vzz_1e21_V_per_m2": -1.25, "asymmetry": 0.06, "isotope": "121Sb", "quadrupole_coupling_size_MHz": 16.4, "highest_NQR_line_MHz": 4.91}, "Sb6": {"Vzz_1e21_V_per_m2": -1.31, "asymmetry": 0.83, "isotope": "121Sb", "quadrupole_coupling_size_MHz": 17.2, "highest_NQR_line_MHz": 4.69}, "Sb7": {"Vzz_1e21_V_per_m2": -1.62, "asymmetry": 0.34, "isotope": "121Sb", "quadrupole_coupling_size_MHz": 21.3, "highest_NQR_line_MHz": 6.25}, "Sb8": {"Vzz_1e21_V_per_m2": -2.65, "asymmetry": 0.01, "isotope": "121Sb", "quadrupole_coupling_size_MHz": 34.8, "highest_NQR_line_MHz": 10.4}}}, "ground_state": {"method": "r²SCAN", "program": "dft", "energy_above_hull_meV_per_atom": 0, "magnetic_order": "none"}, "notes_on_the_results": {"notes": ["By Löwdin's projections in the DFT code, Ir4's d orbitals hold 8.15 electrons, and dxy + dx²−y² − (dxz + dyz)/2 − dz² is 0.00, with z along the axis of Vzz; Ir6's d orbitals hold 8.15 electrons, and dxy + dx²−y² − (dxz + dyz)/2 − dz² is 0.00, with z along the axis of Vzz; Ir8's d orbitals hold 8.15 electrons, and dxy + dx²−y² − (dxz + dyz)/2 − dz² is 0.00, with z along the axis of Vzz. These counts move charge from anions to cations, so they compare only between sites with like neighbours, and to about 0.03 electron. A positive imbalance makes Vzz more positive, but uneven p orbitals, which aren't counted, often outweigh it.", "The gradient at Ir1, Ir2, Ir3, Ir4, Ir5, Ir6, Ir7 and Ir8 is less sure than the known error says.", "Where the asymmetry is near 1, Vzz's sign and axis say little.", "The remaining notes are on the crystal's structure and ground state.", "The ground state's band edges weren't searched for again with spin–orbit coupling, so its gap with that may be too wide."]}, "run_times": {"this_property": ["r²SCAN single point with electric field gradients (24 atoms, 72 k-points): 2.1 min on 4 vCPUs (Intel Xeon).", "r²SCAN single point (24 atoms, 72 k-points): 65 s on 16 vCPUs (AMD EPYC).", "Together these used 26 vCPU-minutes."]}}